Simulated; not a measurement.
{"formula": "CaPb4S5", "space_group": "Immm", "property": "band gap", "method": {"name": "HSE06, without phonons or spin–orbit coupling, but for the values that name the coupling", "program": "dft", "known_error": "In our tests on 56 compounds of Tl, Pb or Bi, HSE06 without spin–orbit coupling missed the measured gap by 0.5 eV on average, and was usually too wide."}, "notes": ["HSE06's band edges were sought on its k-mesh, at points where the ground state's bands lie at or near their edges, and where its own levels pointed to a narrower gap. So a place that symmetry doesn't fix is usually taken from those bands, and is only rough.", "The change that spin–orbit coupling makes to the gap is from HSE06 made self-consistent with it.", "In our tests on 16 gaps under 4 eV, HSE06 with the coupling was 0.2 eV narrower than measured on average, and it can be 1 eV narrower in an ionic crystal.", "Coordinates of k are in the reciprocal axes of the conventional cell."], "structure": {"cell": {"a": 4.157, "b": 5.898, "c": 20.915}, "sites": [["Ca", "2a", 0, 0, 0], ["Pb", "4i", 0, 0, 0.1986], ["Pb", "4i", 0, 0, 0.4009], ["S", "2d", 0.5, 0, 0.5], ["S", "4j", 0.5, 0, 0.0935], ["S", "4j", 0.5, 0, 0.2983]], "relaxed_in": "r²SCAN+rVV10", "starting_structure": "a calculated one from the Alexandria database"}, "values": {"band_gap_eV": 1.27, "gap_type": "indirect", "valence_top_at": "near k = (0, 0.46, 0)", "conduction_bottom_at": "zone-boundary point k = (0.5, 0.5, 0)", "least_direct_gap_eV": 1.37, "least_direct_gap_at": "near k = (0, 0.46, 0)", "band_gap_with_spin_orbit_eV": 0.8, "gap_type_with_spin_orbit": "direct, or nearly so", "least_direct_gap_with_spin_orbit_eV": 0.8}, "ground_state": {"method": "r²SCAN+rVV10", "program": "dft", "energy_above_hull_meV_per_atom": 10, "band_gap_eV": 1.04, "band_gap_with_spin_orbit_eV": 0.58, "magnetic_order": "none"}, "run_times": {"this_property": ["HSE06 single point with band energies, 2 runs (10 atoms): 13 s (64 k-points, bands at 5 k-points) and 13 s (15 k-points, bands at 2 k-points) on 16 vCPUs.", "HSE06+SOC single point with band energies (10 atoms, 15 k-points, bands at 2 k-points): 73 s on 16 vCPUs (Intel Xeon).", "Together these used 26 vCPU-minutes."]}}